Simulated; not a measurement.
{"formula": "Sr3Ir4Sn13", "space_group": "Pm-3n", "property": "orbital make-up of the electronic states", "method": {"name": "r²SCAN, with Löwdin's projections of the states", "program": "our DFT code", "known_error": "In our tests on 61 crystals, our DFT code and VASP agreed within 0.05 eV on a centre and 1 point on a share nine times in ten, but another choice of orbitals often changes a share by 10 to 60% of itself, and typically moves a centre by 0.1 eV, or by 0.3 for an early metal's d and 0.7 for a metal's p."}, "notes": ["Our DFT code projects the states on free atoms' orbitals, made orthogonal by Löwdin's method, and our own script averages over energy, so counts and shares are approximate.", "A shell's centre is the mean energy of the middle 80% of its filled states, over all its element's atoms, and its marks are the means around their 10% and 90% points. Its count includes its share of the bonds, so a formally empty shell has one too.", "Energies are from the Fermi level, and states are counted down to −12 eV, or −17 for Sn 5s and Sn 5p. A shell may have gaps between its marks, so its centre is a mean and needn't be a level. Weight in a distant band can pull a mark far out, and the centre too.", "Densities of states are of both spins, and are converged to about 5%, except beside narrow peaks and in dips. Those at the Fermi level are averaged over about 0.1 eV, so beside a steep edge they take in its tail.", "The rest of the states lies in shells that aren't named, such as most elements' outer s, or in no orbital, as between the atoms. Most metals' empty p shells aren't projected on, so their neighbours' counts and shares take in part of that weight.", "The empty d shell of Sr is projected on for the shares, and not for the counts.", "The d shell of Sr is wide enough to take in part of the neighbours' states, so its weight at the Fermi level can be too high.", "These states are calculated without spin–orbit coupling, which would split Ir 5d and Sn 5p."], "structure": {"cell": {"a": 9.872}, "sites": [["Sr", "6c", 0.25, 0, 0.5], ["Ir", "8e", 0.25, 0.25, 0.25], ["Sn", "2a", 0, 0, 0], ["Sn", "24k", 0, 0.1524, 0.2989]], "relaxed_in": "r²SCAN", "starting_structure": "a calculated one from the Materials Project"}, "values": {"filled_shells": {"Ir 5d": {"electrons_per_atom": 8.2, "centre_eV": -2.9, "lower_mark_eV": -4.8, "upper_mark_eV": -1.3}, "Sn 5s": {"electrons_per_atom": 1.6, "centre_eV": -7.3, "lower_mark_eV": -9.9, "upper_mark_eV": -2.6}, "Sn 5p": {"electrons_per_atom": 2.6, "centre_eV": -3.15, "lower_mark_eV": -7.5, "upper_mark_eV": -0.7}}, "states_at_the_fermi_level_per_eV_per_atom": 0.5, "mean_states_per_eV_per_atom_in_ranges_from_the_fermi_level": {"−1.5 to 0 eV": 0.53, "−0.3 to 0 eV": 0.3, "0 to 0.3 eV": 0.46, "0 to 1.5 eV": 0.31}, "shares_at_the_fermi_level_percent": {"Sn 5p": 59, "Ir 5d": 14, "Sn 5s": 10, "Sr 4d": 10, "the rest": 6}, "states_at_the_fermi_level_per_eV_per_atom_of_its_element": {"Sr 4d": 0.32, "Ir 5d": 0.35, "Sn 5s": 0.08, "Sn 5p": 0.45}}, "ground_state": {"method": "r²SCAN", "program": "our DFT code", "energy_above_hull_meV_per_atom": 0, "magnetic_order": "none"}, "notes_on_the_results": {"notes": ["Within 1.5 eV of the Fermi level the density of states, per eV and atom and averaged over about 0.1 eV, is highest (0.93) at −1.35 eV. It stays above half of that from −2.23 to −0.68 eV, which reaches beyond those 1.5 eV. Within 1.5 eV of the Fermi level it is lowest (0.19) at +0.55 eV."]}, "run_times": {"this_property": ["Our DFT code, r²SCAN single point with density of states, 2 runs (40 atoms, 4×4×4 k-mesh, 7×7×7 k-mesh for the density of states): 81 to 98 s each on 16 vCPUs (AMD EPYC).", "Of these, the runs added for the analysis of the shells (methods run: r²SCAN) used 26 vCPU-minutes.", "Of these, the runs added for the analysis of the Fermi level (methods run: r²SCAN) used 22 vCPU-minutes.", "A calculation may also rest on runs that weren't added for it."]}}